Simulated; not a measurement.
{"formula": "C22H22I8N4S4", "space_group": "P-1", "property": "Bader charges", "method": {"name": "r²SCAN+rVV10, with Bader's analysis of the density", "program": "our DFT code", "known_error": "In our tests on over 100 crystals, our DFT code's and VASP's mean charges of an element differed by 0.01 e in the median, and by about 0.3 e at most, in perchlorates, where our DFT code's match a calculation with all the electrons."}, "notes": ["Sites are numbered by element in the order of the structure's list, and are given only where an element's atoms differ by 0.05 e or more.", "A Bader charge is not an oxidation state: in a salt it's usually smaller, and in an alloy it also counts how the atoms share the space.", "Our own script averages the atoms' charges, and gives any maximum of the density on a bond between two like atoms of a non-metal or metalloid to those atoms.", "The values leave out spin–orbit coupling.", "The remaining notes are on the crystal's structure and ground state.", "The gap in r²SCAN+rVV10 is typically 20 to 30% too narrow, by our tests.", "With spin–orbit coupling a gap in r²SCAN+rVV10 is usually too narrow, so it needn't be nearer the real one than the gap without."], "caution": "The crystal's structure or ground state is in some doubt; see the notes after the results.", "values": {"mean_charges_e": {"C": 0.14, "H": 0.14, "N": -1.36, "S": 0.17, "I": -0.19}, "charges_of_unlike_sites_e": {"C1": 0.48, "C2": -0.01, "C3": 0.02, "C4": 0.41, "C5": 0.51, "C6": -0.02, "C7": -0.01, "C8": 0.0, "C9": 0.36, "C10": 0.04, "C11": -0.22, "H1": 0.1, "H2": 0.09, "H3": 0.55, "H4": 0.12, "H5": 0.08, "H6": 0.08, "H7": 0.11, "H8": 0.12, "H9": 0.08, "H10": 0.11, "H11": 0.12, "I1": -0.02, "I2": -0.02, "I3": -0.1, "I4": -0.36, "I5": -0.27}, "mean_basin_volumes_Å3": {"C": 10.6, "H": 6.1, "N": 13.8, "S": 24.8, "I": 47.8}}, "structure": {"cell": {"a": 9.375, "b": 9.564, "c": 11.356, "alpha": 95.75, "beta": 98.73, "gamma": 112.72}, "sites": [["C", "2i", 0.0092, 0.0366, 0.659], ["C", "2i", 0.0136, 0.6202, 0.8862], ["C", "2i", 0.0415, 0.9077, 0.6483], ["C", "2i", 0.0941, 0.5348, 0.8457], ["C", "2i", 0.137, 0.6832, 0.2134], ["C", "2i", 0.1481, 0.4524, 0.1249], ["C", "2i", 0.1862, 0.9181, 0.7111], ["C", "2i", 0.2256, 0.6082, 0.1752], ["C", "2i", 0.2555, 0.1822, 0.7901], ["C", "2i", 0.2944, 0.0557, 0.7821], ["C", "2i", 0.3624, 0.5, 0.7954], ["H", "2i", 0.0453, 0.199, 0.4069], ["H", "2i", 0.0786, 0.7406, 0.9263], ["H", "2i", 0.082, 0.2657, 0.7495], ["H", "2i", 0.101, 0.9622, 0.3853], ["H", "2i", 0.1928, 0.8043, 0.2535], ["H", "2i", 0.2124, 0.3879, 0.0935], ["H", "2i", 0.2155, 0.8189, 0.7035], ["H", "2i", 0.2881, 0.4425, 0.7064], ["H", "2i", 0.3518, 0.6697, 0.185], ["H", "2i", 0.408, 0.0664, 0.8304], ["H", "2i", 0.4807, 0.5707, 0.7833], ["N", "2i", 0.0202, 0.386, 0.7963], ["N", "2i", 0.115, 0.169, 0.7288], ["S", "2i", 0.2992, 0.6361, 0.8653], ["S", "2i", 0.3832, 0.3558, 0.8839], ["I", "1a", 0, 0, 0], ["I", "1f", 0.5, 0, 0.5], ["I", "2i", 0.1604, 0.5512, 0.4966], ["I", "2i", 0.324, 0.0723, 0.1232], ["I", "2i", 0.452, 0.2876, 0.5107]], "relaxed_in": "r²SCAN+rVV10", "starting_structure": "a measured one from the Crystallography Open Database"}, "ground_state": {"method": "r²SCAN+rVV10", "program": "our DFT code", "energy_above_hull_meV_per_atom": 211, "magnetic_order": "none"}, "notes_on_the_results": {"notes": ["The remaining notes are on the crystal's structure and ground state.", "The ground state's band edges weren't searched for again with spin–orbit coupling, so its gap with that may be too wide."]}, "run_times": {"this_property": ["Our DFT code, r²SCAN+rVV10 single point with Bader charges (60 atoms, 48 k-points): 80 s on 16 vCPUs (Intel Xeon)."]}}